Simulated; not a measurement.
{"formula": "Bi2Mo3O12", "space_group": "P2_1/c", "property": "relaxed structure and ground state", "method": {"name": "PBE+D3", "program": "dft", "in_general": "The crystal is relaxed with density functional theory in a plane-wave PAW code, using PBE+D3, with spin. That is PBE, a GGA functional, with the D3(BJ) correction for dispersion forces. DFT starts from a learned potential's guess (PET-MAD or PET-OMat) where that lies near the starting structure, and from the starting structure too where the guess goes far. A few collinear magnetic orders are tried wherever a moment survives, and the relaxation keeps the starting symmetry unless such an order lowers it. All this is at 0 K, for perfectly ordered crystals, without zero-point energy, spin–orbit coupling or a Hubbard U.", "caveats": ["Spin–orbit coupling, which is left out, may narrow this gap. In our tests on 266 insulators with bismuth, pooled over methods from PBE and r²SCAN to hybrids and G₀W₀, it took 0.45 eV off the gap in the median, and up to 1.7."]}, "caution": "Some of these results are doubtful; see the notes after them.", "values": {"volume_Å3_per_atom": 14.53, "density_g_per_cm3": 6.04, "formation_energy_eV_per_atom": -1.818, "band_gap_eV": 2.67, "least_direct_gap_eV": 2.75, "magnetic_order": "none"}, "structure": {"cell": {"a": 7.526, "b": 11.762, "c": 11.82, "beta": 109.25}, "sites": [["Bi", "4e", 0.0974, 0.1339, 0.4276], ["Bi", "4e", 0.259, 0.6239, 0.7406], ["Mo", "4e", 0.0716, 0.632, 0.411], ["Mo", "4e", 0.2423, 0.1088, 0.7647], ["Mo", "4e", 0.4131, 0.6292, 0.0841], ["O", "4e", 0.07, 0.1945, 0.8061], ["O", "4e", 0.0541, 0.0542, 0.2261], ["O", "4e", 0.1045, 0.2201, 0.0668], ["O", "4e", 0.1725, 0.5573, 0.5504], ["O", "4e", 0.124, 0.0437, 0.6197], ["O", "4e", 0.2292, 0.7066, 0.1245], ["O", "4e", 0.2386, 0.7258, 0.3885], ["O", "4e", 0.2929, 0.5427, 0.9585], ["O", "4e", 0.3192, 0.0052, 0.8714], ["O", "4e", 0.4049, 0.1971, 0.4561], ["O", "4e", 0.4772, 0.0384, 0.2966], ["O", "4e", 0.4421, 0.1877, 0.7586]], "relaxed_in": "PBE+D3", "starting_structure": "a calculated one from the Materials Project", "before_relaxation": {"space_group": "P2_1/c", "cell": {"a": 7.695, "b": 11.408, "c": 11.848, "beta": 114.31}, "sites": [["Bi", "4e", 0.093, 0.1293, 0.4224], ["Bi", "4e", 0.2611, 0.6328, 0.7582], ["Mo", "4e", 0.0477, 0.6154, 0.4189], ["Mo", "4e", 0.2594, 0.1318, 0.7952], ["Mo", "4e", 0.4239, 0.6484, 0.1069], ["O", "4e", 0.0471, 0.2075, 0.8012], ["O", "4e", 0.059, 0.0517, 0.2384], ["O", "4e", 0.1244, 0.2119, 0.0769], ["O", "4e", 0.1421, 0.5485, 0.5752], ["O", "4e", 0.1526, 0.0575, 0.6535], ["O", "4e", 0.22, 0.6961, 0.1464], ["O", "4e", 0.2328, 0.7074, 0.4279], ["O", "4e", 0.297, 0.5578, 0.9777], ["O", "4e", 0.3105, 0.0272, 0.9056], ["O", "4e", 0.3785, 0.2068, 0.4307], ["O", "4e", 0.4579, 0.0479, 0.2802], ["O", "4e", 0.4831, 0.1889, 0.7897]]}}, "notes_on_the_results": {"notes": ["Relaxed Bi₂Mo₃O₁₂: space group P2_1/c, 68 atoms in the primitive cell, 14.53 Å³ per atom, 6.04 g/cm³", "Neighbours: Bi1 and Bi2 have 8 O at 2.26 to 2.68 Å. Mo1, Mo2 and Mo3 have 4 O at 1.71 to 1.85 Å [MoO₄ tetrahedron, angles 103 to 124°]. O1, O2, O5, O6 and O8 have 1 Mo at 1.78 to 1.85 Å and 2 Bi at 2.39 to 2.68 Å. O3, O4, O7, O10, O11 and O12 have 1 Mo at 1.74 to 1.80 Å and 1 Bi at 2.26 to 2.53 Å (Mo–O–Bi 129 to 142°). O9 has 1 Mo at 1.71 Å. The shortest Bi–Mo distance is 3.68 Å, Mo–Mo 3.76 Å and Bi–Bi 3.97 Å.", "DFT ends in this structure both from the starting structure and from a learned potential's guess.", "Formation energy: −1.818 eV per atom, from rhombohedral Bi (space group R-3m), bcc Mo (space group Im-3m) and O₂ molecules.", "D3's coefficients for Mo aren't steady in this crystal. As its lengths go from 85% to 102%, their change moves D3's energy by 48 meV per atom, by the program s-dftd3. In our tests of HSE06+D3, crystals in which it moved by over 8 meV per atom typically came out 2% larger in volume than in r²SCAN+rVV10, and others 3% smaller. So this cell and its energy may be false.", "Magnetism: no moments survive from a start with parallel spins.", "Band gap (PBE+D3): 2.67 eV, indirect, from a point near k = (0.19, 0, −0.26) to a point near k = (0.4, 0, 0.01). At their nearest, the two edges' k-points lie 0.28 Å⁻¹ apart. The least direct gap is 2.75 eV, at a point near k = (0.31, 0, −0.24). Spin–orbit coupling, which is left out, may narrow this gap. In our tests on 266 insulators with bismuth, pooled over methods from PBE and r²SCAN to hybrids and G₀W₀, it took 0.45 eV off the gap in the median, and up to 1.7. Here k is in the reciprocal axes of the conventional cell."], "on_the_method": {"caveats": ["D3's coefficients for Mo aren't steady in this crystal. As its lengths go from 85% to 102%, their change moves D3's energy by 48 meV per atom, by the program s-dftd3. In our tests of HSE06+D3, crystals in which it moved by over 8 meV per atom typically came out 2% larger in volume than in r²SCAN+rVV10, and others 3% smaller. So this cell and its energy may be false.", "D3's coefficients change steeply with this crystal's size, which may have given it a false cell, energy, modulus or magnetic order."]}}, "run_times": {"this_calculation": ["The learned potential PET-MAD, first guess at the structure, which DFT may not use (68 atoms): 33 s on 4 vCPUs (AMD EPYC).", "PBE+D3 single point, 3 runs (68 atoms): from 30 s (12 k-points, spin-polarised) to 38 s (48 k-points) on 16 vCPUs, summing to 99 s.", "PBE+D3 relaxation, 2 runs (68 atoms): 34 s (12 k-points, 7 steps) and 35 s (8 k-points, 11 steps) on 16 vCPUs.", "PBE+D3 single point with band energies, 3 runs (68 atoms, 12 k-points): from 34 s (bands at 41 k-points) to 50 s (bands at 60 k-points) on 16 vCPUs, summing to 2.1 min.", "s-dftd3, D3 dispersion energies at several volumes (68 atoms): 2 s on 4 vCPUs (AMD EPYC).", "Together these used 80 vCPU-minutes."]}}